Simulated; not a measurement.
{"formula": "Zr4TcZn3", "space_group": "P4/mmm", "property": "plasma frequency and Fermi velocity", "method": {"name": "r²SCAN", "program": "The DFT code and BoltzTraP2 26.3.1", "known_error": "In our tests on 28 metals, its plasma frequencies missed the measured ones by 13% in the median and were mostly too high, most of all in the magnets Fe and FeSn, at 1.7 and 2.6 times the measured."}, "notes": ["BoltzTraP2 interpolated the bands from 900 irreducible k-points. The sums over the Fermi surface are at 300 K, without spin–orbit coupling. The plasma frequency is Drude's, unscreened. All electrons are taken to have one mean free path λ, which isn't calculated. Correlations that make electrons heavier are left out."], "values": {"plasma_frequency_eV": 2.93, "rms_fermi_velocity_1e5_m_per_s": 3.66, "resistivity_times_mean_free_path_1e-16_ohm_m2": 21.9, "lowest_plasma_frequency_eV": 1.92, "highest_plasma_frequency_eV": 3.33, "resistivity_times_mean_free_path_along_best_axis_1e-16_ohm_m2": 17.6, "resistivity_times_mean_free_path_along_worst_axis_1e-16_ohm_m2": 43.5}, "structure": {"cell": {"a": 3.336, "c": 13.123}, "sites": [["Zr", "2g", 0, 0, 0.1188], ["Zr", "2g", 0, 0, 0.3734], ["Tc", "1c", 0.5, 0.5, 0], ["Zn", "1d", 0.5, 0.5, 0.5], ["Zn", "2h", 0.5, 0.5, 0.248]], "relaxed_in": "r²SCAN", "starting_structure": "a calculated one from the Alexandria database"}, "ground_state": {"method": "r²SCAN", "program": "dft", "energy_above_hull_meV_per_atom": 1, "magnetic_order": "none"}, "notes_on_the_results": {"notes": ["The plasma frequency is 3.33 eV in the ab plane and 1.92 along c, with a root mean square of 2.93. On their own k-mesh, these sums have 0.45 states per eV and atom at the Fermi level.", "The resistivity times λ is 17.6 × 10⁻¹⁶ Ω m² in the ab plane and 43.5 along c, with a harmonic mean of 21.9."]}, "run_times": {"this_property": ["r²SCAN single point with band energies, 6 runs (8 atoms, 288 k-points): from 11 s (bands at 156 k-points) to 58 s (bands at 320 k-points) on 4 vCPUs, summing to 2.7 min.", "r²SCAN single point with band energies (8 atoms, 288 k-points, bands at 900 k-points): 22 s on 16 vCPUs (Intel Xeon).", "BoltzTraP2, band interpolation and Boltzmann transport, 4 runs (8 atoms, 6 bands): from 2 s (63 irreducible k-points) to 7 s (900 irreducible k-points) on 4 vCPUs (AMD EPYC), summing to 16 s.", "Together these used 18 vCPU-minutes."]}}